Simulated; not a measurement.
{"formula": "AgMnS2", "space_group": "Cm", "property": "band gap", "method": {"name": "HSE06, without phonons or spin–orbit coupling", "program": "dft", "known_error": "In our tests HSE06 left no gap in two magnets that are measured to have one of about 1 eV or more."}, "notes": ["The calculation keeps the crystal's symmetry, so it could miss a gap that needs orbitals or charges to order, or atoms to pair.", "The remaining notes are on the crystal's structure and ground state.", "Without a U, r²SCAN can turn an insulating sulfide or selenide with moments into a metal, as r²SCAN did GaV₄S₈ in our tests, though most such metals had no gap in HSE06 either.", "r²SCAN can give a metal moments that are too large, or that the real one lacks, and can choose the wrong order."], "caution": "The crystal's structure or ground state is in some doubt; see the notes after the results.", "values": {"band_gap_eV": 0.0}, "structure": {"cell": {"a": 6.054, "b": 3.626, "c": 6.821, "beta": 91.25}, "sites": [["Ag", "2a", 0, 0, 0], ["Mn", "2a", 0.2746, 0, 0.5355], ["S", "2a", 0.6003, 0, 0.7425], ["S", "2a", 0.9432, 0, 0.3487]], "relaxed_in": "r²SCAN", "starting_structure": "a calculated one from the Alexandria database"}, "ground_state": {"method": "r²SCAN", "program": "dft", "energy_above_hull_meV_per_atom": 26, "band_gap_eV": 0.0, "magnetic_order": "antiferromagnetic"}, "notes_on_the_results": {"notes": ["The remaining notes are on the crystal's structure and ground state.", "The crystal's relaxation began in space group P3m1 with 4 atoms in the primitive cell, and didn't keep that symmetry.", "Against the structure on which the magnetic orders were first compared, the lowest one's relaxation strains the crystal by up to 2.5% and shifts atoms by up to 0.28 Å."]}, "run_times": {"this_property": ["HSE06 single point with band energies, 2 runs (8 atoms, 135 k-points, bands at 9 k-points, spin-polarised): 73 to 91 s each on 16 vCPUs (Intel Xeon).", "PBEsol+U single point, 2 runs (8 atoms, 16 k-points, spin-polarised): 3 to 8 s each on 4 vCPUs (Intel Xeon).", "PBEsol+U search for the lowest filling of the orbitals (8 atoms, 16 k-points, spin-polarised, light settings): 8 s on 4 vCPUs (Intel Xeon).", "Together these used 45 vCPU-minutes."]}}